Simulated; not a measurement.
{"title": "A matched pair for the selective deposition of SiO₂: SiH₃(NiPr₂), with aniline as the inhibitor, on W(110) and on SiO₂", "precursor": "SiH₃(NiPr₂) [(diisopropylamino)silane]", "inhibitor": "aniline", "co-reactant": "H₂O [water]", "series": ["Selective deposition: SiH₃(NiPr₂) [(diisopropylamino)silane], after aniline, on two surfaces. The first is each member in turn, and the second is amorphous SiO₂ with 4.1 OH per nm²", "Selective deposition: each precursor, after aniline, on two surfaces. The first is bare W(110), and the second is amorphous SiO₂ with 4.1 OH per nm²"], "method": "Plane-wave PAW DFT, on periodic slabs. Learned potentials quenched any glass and proposed the poses and paths, and r²SCAN+rVV10 refined the lowest, so it gives the structures, bond lengths and charges. The other functionals' energies are single points on those structures, with hybrids only where the slab has a gap. A lower pose or path may exist, and only a few sorts of first reaction were searched. On a layer those were up to three sorts at what is left of the surface, and one attack on the inhibitor.", "known_errors": "Such calculations failed our test of whether they predict a measured selectivity. A kinetic rule, which we fixed beforehand, turned their energies into a call of growth on one surface, on the other, or with no selectivity. It was right for 22 of 50 published cases (44%), where always saying “no selectivity” is right for 25. Of the 25 selective cases it got 6 and had 3 backwards, and it called 9 of the other 25 selective. Where all the functionals agreed it was right for 19 of 38. On 24 further cases it got 11, as does that same guess. This tests the slabs, the energies and that rule together, and says nothing of any one energy's accuracy. The simpler comparisons of rates that are given here weren't tested themselves, and neither they nor the methods' agreement should be read as a forecast of whether or where a film grows. Each surface is one small, ideal patch, which is taken to stay as it is. A rate is that of the most reactive site that was found, however scarce, so a face with few such sites can seem as reactive as one with many. Steps, grain boundaries, dirt, later reactions, the precursor's decomposition in the gas and the growth of nuclei are left out, so a ratio of first steps' rates isn't a film's selectivity. This method's transition states missed our check against measurements: r²SCAN+rVV10 put 18 of 19, mostly of small molecules on silicon and metals, lower against the gas than experiments do, and was off by 0.38 eV on average (76% of their mean size, or 3.7 decades in a rate at 250 °C), and rev-vdW-DF2 by 0.30 eV (59%). A second check judged r²SCAN+rVV10's mean errors by pass marks that we fixed beforehand. Its measurements are mostly of small molecules, and its desorptions mostly of weakly bound ones, near 200 K. The 55 free-energy barriers to desorption from metals were 22% off, mostly too high, which passes, but is no better than guessing one value for all (rev-vdW-DF2 was 30% off, mostly too low, and misses). Without Au and Ag r²SCAN+rVV10's error is 32%, which would miss. The 31 on bare oxides and graphite were 18% off, which passes (rev-vdW-DF2 was 29% off, and misses). The 20 prefactors of desorption were 1.5 decades off, mostly too high, which only just passes, but is no better than guessing one value for all. The 16 free-energy barriers to a first reaction on metals were 26% off, mostly too low, which misses (rev-vdW-DF2 was 26% off, mostly too low, and misses). The 14 free-energy barriers to a layer's decomposition on metals were 51% off, mostly too high, which misses, and is no better than guessing one value for all (rev-vdW-DF2 was 50% off, and misses). The worst was four times too high, in a perfect layer that left its fragments no free site, and 3 more layers gave no value. The 10 chances that a precursor reacts at a collision were 4.2 decades off, too high in 8, which misses, and is no better than guessing one value for all (rev-vdW-DF2 was 4.0 decades off, too high in 8, and misses). About half of those references are our estimates from the dose that saturates a face, whereas the calculation is for its best site. The 12 chances that H₂ or CH₄ reacts at a collision with a metal were 1.6 decades off, too high in 12, which passes (rev-vdW-DF2 was 1.0 decades off, too high in 10, and passes). The 43 full layers' densities were 27% off, which misses. On metals the outcome was right for 42 of 43 molecules that react on heating, and 18 of 27 that leave whole, which misses. Another 5 of its slowest cases hadn't ended. No rate was checked for a precursor of Mo, Ru or Hf, on a native oxide, or for any precursor on a layer. The SiO₂ slab isn't in its lowest form. The values here count from the slab as it was prepared, unless they say otherwise.", "definitions": "Energies are electronic ones, in eV, with no zero-point term. A binding energy, a top and a reaction energy count from the surface and the molecule apart, and are negative where they lie lower. A reaction's top is its highest saddle, or what stands in for one, and its products may lie higher still. Its barrier is that top above the whole molecule's bound state, as it's given. No barrier was searched between that state and the gas or a path's start, so the desorption barrier is taken as the binding's size. A reaction's values are those of the site where its path was followed, and its product may lie lower at another. A table of the fastest reaction's rates takes each method's own fastest at each temperature. But on a layer each reaction's way in from the gas was followed too, and gives the top where it's the harder step. A layer's loss counts from the intact layer, with any co-reactant apart. It's that of one of the better-held molecules, so a weaker one may go sooner, and the last ones later. A method that has no value for it is given r²SCAN+rVV10's in the fates. Those and the uptakes are a freshly dosed layer's, before any co-reactant. A star marks what is bound to the surface, and ·H a molecule or ligand that has taken up a hydrogen.", "rates": {"about": "Rates are by transition-state theory, from each named method's energies on r²SCAN+rVV10's structures, with a value for each temperature. The spread is the range of the methods' logarithms. rev-vdW-DF2 and optB88-vdW are close kin, so their agreement shows little. Gases are ideal, with their translation, rigid rotation, symmetry number and spin. Calculated vibrations are r²SCAN+rVV10's harmonic ones, of the whole molecule and of the surface's light atoms that it engages. A small imaginary one counts as real, and any under 50 cm⁻¹ is raised to that. Vibrations from the clean face are r²SCAN+rVV10's harmonic ones for the same sort of state without the inhibitor, so they leave out any entropy that crowding takes. Estimated vibrations come from a rule of ours, which turns a gas's rigid motions into soft vibrations and is fitted to calculated ones, so their prefactors are only typical ones. On 919 calculated states, most of them outside that fit, it misses the free energy's thermal part by 12% on average (about 13-fold in a rate at 280 °C), and by far more with bulky ligands, so it's shifted to match a like calculated state where there is one. Every site is taken to cover 0.2 nm², to match the calculated one, to ignore its neighbours and to trap each molecule that strikes it while it's empty. Desorption follows from that by detailed balance. “At once” marks a constant over kT/h, about 10¹³ s⁻¹, where this theory fails and no spread is given. A reaction's rate is how fast an unreacted site is converted for good, if that were its only reaction. A product can fall back until its by-product leaves, or until a further step uses it up, which is assumed to take a second. Only the time that a site spends unreacted is counted, so a rate can exceed that step's. A reaction with no barrier, whose product lies below the bound molecule, is taken straight from the gas, with no wait as that molecule, so its rate is an upper limit. A layer's group that leaves as a molecule counts as lost only once it's in the gas. An H atom that splits off an arriving molecule on a metal is assumed not to return. The rate includes the wait for a molecule, so it can't exceed the collisions, and methods that all reach that limit may still differ on the barrier. Tunnelling, other conformers and a weakly bound molecule's free gliding are left out, so the spread isn't the whole error. These are single steps on an ideal face, and not rates of growth.", "celsius": [150, 250, 350], "pressures_Pa": {"precursor": 10, "inhibitor": 100, "co-reactant": 100}}, "surfaces": {"W(110)": {"is": "bare W(110)", "work_function_eV": {"r²SCAN+rVV10": 4.99}}, "SiO₂": {"is": "amorphous SiO₂ with 4.1 OH per nm²", "note": "This is one patch of 1.5 nm² of one glass, whose sites differ from each other and from other patches'. It has strained small rings, and hollows about 5 Å deep.", "its_form_here": "These are the values of another form of the surface, 0.02 eV below the prepared one in r²SCAN+rVV10, to which it relaxed once a molecule was taken off.", "slab's_band_edges_from_the_vacuum_eV": {"r²SCAN+rVV10": {"highest_filled": -7.93, "lowest_empty": -1.73}, "HSE06-D3(BJ)": {"highest_filled": -8.87, "lowest_empty": -1.54}}}}, "precursor_on_the_clean_surfaces": {"W(110)": {"cell": "1.13 nm², 64 atoms before the gas, 3×3 k-points and 510 eV", "whole_molecule": {"held_by": "3 bonds between its Si and the face's W and 3 bonds between its H and the face's W", "shortest_distances_Å": {"its Si to the face's W": 2.49, "its H to the face's W": 1.8}, "its_most_stretched_bond": "Si–H, by 18%", "bader_charge_of_the_bound_molecule_e": -0.64, "binding_energy_eV": {"r²SCAN+rVV10": -3.71, "rev-vdW-DF2": -3.17, "optB88-vdW": -3.0, "spread": "0.71 eV (19%)"}, "vibrations": "calculated", "desorption": {"log10_prefactor_per_second_at_250_C": 19.0, "log10_rate_constant_per_second": {"r²SCAN+rVV10": [-24.8, -16.4, -10.8], "rev-vdW-DF2": [-18.4, -11.2, -6.4], "optB88-vdW": [-16.5, -9.7, -5.1], "spread": [8.3, 6.7, 5.7]}}}, "fastest_reaction_by_r²SCAN+rVV10_at_250_C": {"equation": "SiH₃(NiPr₂) → SiH₂(NiPr₂)* + H*", "doubts": ["Some of these results are doubtful; see the notes after them."], "sort": "scission of its Si–H bond", "bader_charge_of_the_gas's_atoms_at_its_end_e": -0.89, "vibrations": "calculated", "notes_on_the_results": {"doubts": ["No barrier was found on the path to its product, so its rate is an upper limit."]}}, "log10_rate_of_the_fastest_reaction_per_site_per_second": {"r²SCAN+rVV10": [4.3, 4.3, 4.3], "rev-vdW-DF2": [4.3, 4.3, 4.3], "optB88-vdW": [4.3, 4.3, 4.3], "spread": [0.0, 0.0, 0.0]}, "other_reactions": [{"equation": "SiH₃(NiPr₂) → SiH₃* + NiPr₂*", "doubts": ["Some of these results are doubtful; see the notes after them."], "r²SCAN+rVV10": {"top_eV": -3.14}, "notes_on_the_results": {"doubts": ["At 250 °C its product mostly falls back.", "Its reaction energy is that of a lower form of the product, to which no way was calculated."]}}]}, "SiO₂": {"cell": "1.45 nm², 101 atoms before the gas, 1×1 k-points and 540 eV", "whole_molecule": {"held_by": "1 hydrogen bond between its N and the face's H", "shortest_distances_Å": {"its N to the face's H": 1.6}, "bader_charge_of_the_bound_molecule_e": 0.12, "binding_energy_eV": {"r²SCAN+rVV10": -1.1, "rev-vdW-DF2": -1.06, "optB88-vdW": -1.37, "HSE06-D3(BJ)": -1.13, "ωB97M-V": -1.09, "spread": "0.31 eV (28%)"}, "vibrations": "calculated", "desorption": {"log10_prefactor_per_second_at_250_C": 19.4, "log10_rate_constant_per_second": {"r²SCAN+rVV10": [7.3, 9.7, 11.2], "rev-vdW-DF2": [7.8, 10.0, 11.5], "optB88-vdW": [4.0, 7.0, 9.0], "HSE06-D3(BJ)": [6.9, 9.3, 10.9], "ωB97M-V": [7.4, 9.7, 11.3], "spread": [3.8, 3.0, 2.5]}}}, "fastest_reaction_by_r²SCAN+rVV10_at_250_C": {"equation": "O–H* + SiH₃(NiPr₂) → O–SiH₃* + HNiPr₂", "sort": "exchange of its NiPr₂ with the face's O–H", "lengths_at_its_top_Å": {"O–H, parting": 2.19, "H–N, forming": 1.02, "Si–O, forming": 1.8}, "barrier_eV": {"r²SCAN+rVV10": 0.22, "rev-vdW-DF2": 0.26, "optB88-vdW": 0.29, "HSE06-D3(BJ)": 0.21, "ωB97M-V": 0.2, "spread": "0.09 eV (41%)"}, "top_eV": {"r²SCAN+rVV10": -0.88, "rev-vdW-DF2": -0.79, "optB88-vdW": -1.09, "HSE06-D3(BJ)": -0.92, "ωB97M-V": -0.89, "spread": "0.30 eV (34%)"}, "reaction_energy_with_the_by_product_in_the_gas_eV": {"r²SCAN+rVV10": -0.7, "rev-vdW-DF2": -0.66, "optB88-vdW": -0.7, "HSE06-D3(BJ)": -0.69, "ωB97M-V": -0.69, "spread": "0.04 eV (6%)"}, "desorption_barrier_of_the_by_product_eV": {"r²SCAN+rVV10": 0.43, "rev-vdW-DF2": 0.38, "optB88-vdW": 0.67, "HSE06-D3(BJ)": 0.51, "ωB97M-V": 0.5, "spread": "0.29 eV (67%)"}, "vibrations": "calculated", "log10_prefactor_per_second_at_250_C": 12.5}, "log10_rate_of_the_fastest_reaction_per_site_per_second": {"r²SCAN+rVV10": [4.3, 3.9, 3.0], "rev-vdW-DF2": [4.2, 3.3, 2.4], "optB88-vdW": [4.3, 4.3, 4.1], "HSE06-D3(BJ)": [4.3, 4.1, 3.4], "ωB97M-V": [4.3, 4.0, 3.1], "spread": [0.1, 1.0, 1.7]}, "other_reactions": [{"equation": "O–H* + SiH₃(NiPr₂) → O–SiH₂(NiPr₂)* + H₂", "r²SCAN+rVV10": {"top_eV": 0.51, "reaction_energy_with_the_by_product_in_the_gas_eV": -1.54, "the_same_with_the_product_settled_to_a_lower_form_which_the_rates_do_not_use_eV": -1.64}}]}}, "inhibitor_on_the_clean_surfaces": {"W(110)": {"cell": "1.13 nm², 64 atoms before the gas, 3×3 k-points and 510 eV", "whole_molecule": {"held_by": "10 bonds between its C and the face's W and 1 bond between its N and the face's W", "shortest_distances_Å": {"its C to the face's W": 2.19, "its N to the face's W": 2.28}, "its_most_stretched_bond": "C–C, by 6%", "bader_charge_of_the_bound_molecule_e": -1.12, "binding_energy_eV": {"r²SCAN+rVV10": -3.68, "rev-vdW-DF2": -3.2, "optB88-vdW": -2.91, "spread": "0.77 eV (21%)"}, "vibrations": "calculated", "desorption": {"log10_prefactor_per_second_at_250_C": 19.5, "log10_rate_constant_per_second": {"r²SCAN+rVV10": [-24.6, -16.1, -10.4], "rev-vdW-DF2": [-18.8, -11.5, -6.5], "optB88-vdW": [-15.3, -8.7, -4.2], "spread": [9.3, 7.4, 6.2]}}}, "fastest_reaction_by_r²SCAN+rVV10_at_250_C": {"equation": "aniline → NHPh* + H*, by N–H scission", "doubts": ["Some of these results are doubtful; see the notes after them."], "sort": "scission of its N–H bond", "lengths_at_its_top_Å": {"N–H, parting": 1.38}, "bader_charge_of_the_gas's_atoms_at_its_end_e": -1.82, "barrier_eV": {"r²SCAN+rVV10": 0.92, "rev-vdW-DF2": 0.89, "optB88-vdW": 0.91, "spread": "0.03 eV (3%)"}, "reaction_energy_eV": {"r²SCAN+rVV10": -3.94, "rev-vdW-DF2": -3.4, "optB88-vdW": -3.14, "spread": "0.80 eV (20%)"}, "vibrations": "calculated", "log10_prefactor_per_second_at_250_C": 13.5, "notes_on_the_results": {"doubts": ["By r²SCAN+rVV10 at 250 °C its H could return within a second, so its rate holds only if that H is carried off.", "Its reaction energy is that of a lower form of the product, to which no way was calculated."]}}, "log10_rate_of_the_fastest_reaction_per_site_per_second": {"r²SCAN+rVV10": [4.4, 5.3, 5.3], "rev-vdW-DF2": [4.8, 5.3, 5.3], "optB88-vdW": [4.5, 5.3, 5.3], "spread": [0.4, 0.0, 0.0]}, "other_reactions": [{"equation": "aniline → C₆H₆N* + H*, by C–H scission", "r²SCAN+rVV10": {"reaction_energy_eV": -3.82}}]}, "SiO₂": {"cell": "1.45 nm², 101 atoms before the gas, 1×1 k-points and 540 eV", "whole_molecule": {"held_by": "1 hydrogen bond between its N and the face's H", "shortest_distances_Å": {"its N to the face's H": 1.73}, "bader_charge_of_the_bound_molecule_e": 0.11, "binding_energy_eV": {"r²SCAN+rVV10": -1.13, "rev-vdW-DF2": -1.03, "optB88-vdW": -1.3, "HSE06-D3(BJ)": -1.16, "ωB97M-V": -1.17, "spread": "0.27 eV (24%)"}, "vibrations": "calculated", "desorption": {"log10_prefactor_per_second_at_250_C": 17.4, "log10_rate_constant_per_second": {"r²SCAN+rVV10": [5.1, 7.5, 9.0], "rev-vdW-DF2": [6.3, 8.5, 9.9], "optB88-vdW": [3.1, 5.8, 7.7], "HSE06-D3(BJ)": [4.7, 7.2, 8.8], "ωB97M-V": [4.7, 7.1, 8.7], "spread": [3.2, 2.7, 2.2]}}}, "fastest_reaction_by_r²SCAN+rVV10_at_250_C": {"equation": "OH* + aniline → NHPh* + H₂O", "doubts": ["Some of these results are doubtful; see the notes after them."], "sort": "condensation of its N–H with the face's O–H group", "lengths_at_its_top_Å": {"N–H, parting": 1.34, "O–H, parting": 1.34, "Si–N, forming": 1.85, "H–O, forming": 1.18}, "barrier_eV": {"r²SCAN+rVV10": 1.66, "rev-vdW-DF2": 1.54, "optB88-vdW": 1.68, "HSE06-D3(BJ)": 1.67, "ωB97M-V": 1.8, "spread": "0.26 eV (16%)"}, "desorption_barrier_of_the_by_product_eV": {"r²SCAN+rVV10": 0.5, "rev-vdW-DF2": 0.38, "optB88-vdW": 0.46, "HSE06-D3(BJ)": 0.39, "ωB97M-V": 0.47, "spread": "0.12 eV (24%)"}, "vibrations": "calculated", "log10_prefactor_per_second_at_250_C": 11.8, "notes_on_the_results": {"doubts": ["An approximate top stands in for its transition state, so its rate is rough.", "Its top is a saddle that a separate search of ours found, and wasn't converged again here."]}}, "log10_rate_of_the_fastest_reaction_per_site_per_second": {"r²SCAN+rVV10": [-6.4, -4.9, -4.1], "rev-vdW-DF2": [-5.8, -4.7, -4.0], "optB88-vdW": [-6.5, -3.6, -3.0], "HSE06-D3(BJ)": [-6.5, -4.7, -4.0], "ωB97M-V": [-8.1, -5.9, -5.0], "spread": [2.3, 2.3, 2.0]}, "other_reactions": [{"equation": "aniline → NHPh* + H*, by N–H scission, opening one of the face's Si–O bonds", "r²SCAN+rVV10": {"reaction_energy_eV": -0.46}, "notes_on_the_results": {"doubts": ["At 250 °C its product mostly falls back."]}}]}}, "inhibitor_layers": {"W(110)": {"form": "a layer of C₆H₆N from aniline, held by N–W and C–W bonds (aniline → C₆H₆N* + ½ H₂)", "molecules_in_the_cell": 4, "molecules_per_nm2": 2.7, "height_Å": 3.5, "bonds_to_the_face": {"N–W": {"for_each_molecule": 2.0, "mean_Å": 2.21}, "C–W": {"for_each_molecule": 6.0, "mean_Å": 2.4}}, "share_of_the_face_hidden_from_above": 0.9, "widest_opening_with_one_missing_Å": 4.2, "energy_of_adding_the_first_eV": {"r²SCAN+rVV10": -3.16, "rev-vdW-DF2": -2.84, "optB88-vdW": -2.62, "spread": "0.54 eV (17%)"}, "loss_by_H₂O": {"equation": "C₆H₆N* + H₂O → aniline + OH*", "doubts": ["Some of these results are doubtful; see the notes after them."], "note": "In r²SCAN+rVV10 its top is crossed far faster than this, and the rate is set by the escape of what leaves.", "vibrations": "calculated", "notes_on_the_results": {"doubts": ["The layer is crowded, in that its weakest molecule gains 1.6 eV less than a lone one in r²SCAN+rVV10. Any one molecule's loss can relieve that, so a fast loss may only thin the layer."]}}}, "SiO₂": {"form": "a layer of C₆H₆N from aniline, held by N–Si bonds, in place of some of the face's OH (aniline + OH* → C₆H₆N* + H₂O)", "molecules_in_the_cell": 5, "molecules_per_nm2": 3.4, "height_Å": 3.9, "bonds_to_the_face": {"N–Si": {"mean_Å": 1.7}}, "hydrogen_bonds": {"the face's O–H to its N": {"for_each_molecule": 0.2, "mean_Å": 1.78}, "its N–H to the face's O": {"for_each_molecule": 0.2, "mean_Å": 2.17}}, "share_of_the_face_hidden_from_above": 0.81, "widest_opening_from_above_Å": 3.2, "widest_opening_with_one_missing_Å": 4.3, "energy_of_adding_the_first_eV": {"r²SCAN+rVV10": 0.11, "rev-vdW-DF2": 0.12, "optB88-vdW": -0.07, "HSE06-D3(BJ)": -0.05, "ωB97M-V": 0.0, "spread": "0.19 eV (173%)"}, "notes_on_the_results": {"doubts": ["By r²SCAN+rVV10 this form wouldn't be taken up in 100 s at 100 Pa and then stay for a second, between 100 and 300 °C, so the layer may not form.", "At 200 °C, with the inhibitor at 100 Pa and what it gives off at 0.1 Pa, this layer's free energy is about 0.4 eV a cell above that of a layer of 1 molecule, by r²SCAN+rVV10 and a lone molecule's thermal terms. So it would fill only with more of the inhibitor, or less of that gas."]}}}, "precursor_on_a_full_layer": {"W(110)": {"cell": "1.48 nm², with 136 atoms in the slab and its layer, 2×2 k-points and a cutoff of 510 eV", "doubts": ["Some of these results are doubtful; see the notes after them."], "whole_molecule": {"held_by": "bonding of its Si to the face's W, bonding of its H to the face's W and dihydrogen bonding of its H to an inhibitor's H", "shortest_distances_Å": {"its H to the face's W": 1.82, "its Si to the face's W": 2.56}, "height_of_its_Si_above_the_undisturbed_layer's_highest_heavy_atom_Å": -2.6, "bader_charge_of_the_bound_molecule_e": -0.55, "binding_energy_eV": {"r²SCAN+rVV10": -1.81, "rev-vdW-DF2": -1.5, "optB88-vdW": -1.53, "spread": "0.31 eV (17%)"}, "vibrations": "estimated", "desorption": {"log10_prefactor_per_second_at_250_C": 18.7, "log10_rate_constant_per_second": {"r²SCAN+rVV10": [-2.4, 1.7, 4.4], "rev-vdW-DF2": [1.3, 4.7, 6.9], "optB88-vdW": [0.9, 4.4, 6.7], "spread": [3.7, 3.0, 2.5]}}}, "fastest_reaction_by_r²SCAN+rVV10_at_250_C": {"equation": "SiH₃(NiPr₂) → SiH₂(NiPr₂)* + H*", "doubts": ["Some of these results are doubtful; see the notes after them."], "sort": "scission of its Si–H bond", "lengths_at_its_top_Å": {"Si–H, parting": 1.74}, "barrier_eV": {"r²SCAN+rVV10": 0.13, "rev-vdW-DF2": 0.29, "optB88-vdW": 0.46, "spread": "0.33 eV (254%)"}, "vibrations": "from the clean face and estimated", "log10_prefactor_per_second_at_250_C": 13.1, "notes_on_the_results": {"doubts": ["By r²SCAN+rVV10 at 250 °C its H could return within a second, so its rate holds only if that H is carried off.", "Its saddle wasn't followed down to the reactants and the products.", "Its own way in had a hump, which isn't counted, since in the learned potential another pose gets to the face more easily. No path between the two was searched."]}}, "log10_rate_of_the_fastest_reaction_per_site_per_second": {"r²SCAN+rVV10": [4.3, 4.3, 4.3], "rev-vdW-DF2": [4.3, 4.3, 4.3], "optB88-vdW": [4.3, 4.3, 4.3], "spread": [0.0, 0.0, 0.0]}, "other_reactions": [{"doubts": ["Some of these results are doubtful; see the notes after them."], "notes_on_the_results": {"doubts": ["Its top is a constrained structure, and no saddle.", "At 250 °C its product mostly falls back.", "Its top is a structure with its bonds held at the far end of the learned potential's path, which was still rising there.", "The search moved inhibitors by up to 1.7 Å across the face, and the energies include that. No barrier to those moves was calculated, so the layer may block more than this shows.", "Other bonds changed too, or an inhibitor was pushed up, and the energies include that."]}}, {"equation": "[C₆H₅N]H* + SiH₃(NiPr₂) → [C₆H₅N]SiH₃* + HNiPr₂, where the inhibitor's group is in square brackets", "doubts": ["Some of these results are doubtful; see the notes after them."], "r²SCAN+rVV10": {"reaction_energy_with_the_by_product_in_the_gas_eV": -1.61}, "notes_on_the_results": {"doubts": ["Its saddle wasn't followed down to the reactants and the products.", "Other bonds changed too, or an inhibitor was pushed up, and the energies include that."]}}, {"equation": "SiH₃(NiPr₂) → its products* (Si–H parted)", "doubts": ["Some of these results are doubtful; see the notes after them."], "notes_on_the_results": {"doubts": ["No barrier was found.", "That nothing hinders its way from the gas is the learned potential's finding alone."]}}], "notes_on_the_results": {"doubts": ["The search moved inhibitors by up to 1.6 Å across the face, and the energies include that. No barrier to those moves was calculated, so the layer may block more than this shows."]}}, "SiO₂": "It wasn't calculated, since this layer isn't shown to stay at any of these temperatures, by any of the methods."}, "precursor_on_a_layer_with_one_molecule_missing": {"W(110)": {"cell": "1.48 nm², with 123 atoms in the slab and its layer, 2×2 k-points and a cutoff of 510 eV", "not_searched": ["No further reaction was searched, since in the learned potential the precursor reacts freely with the face itself."], "whole_molecule": {"held_by": "bonding of its Si to the face's W and bonding of its H to the face's W", "shortest_distances_Å": {"its Si to the face's W": 2.48}, "height_of_its_Si_above_the_undisturbed_layer's_highest_heavy_atom_Å": -0.5, "bader_charge_of_the_bound_molecule_e": -0.83, "binding_energy_eV": {"r²SCAN+rVV10": -3.86, "rev-vdW-DF2": -3.33, "optB88-vdW": -3.24, "spread": "0.62 eV (16%)"}, "vibrations": "estimated", "desorption": {"log10_prefactor_per_second_at_250_C": 18.7, "log10_rate_constant_per_second": {"r²SCAN+rVV10": [-27.4, -18.5, -12.6], "rev-vdW-DF2": [-21.1, -13.5, -8.3], "optB88-vdW": [-19.9, -12.5, -7.5], "spread": [7.5, 6.0, 5.1]}}}, "fastest_reaction_by_r²SCAN+rVV10_at_250_C": {"equation": "SiH₃(NiPr₂) → its products* (Si–H parted)", "doubts": ["Some of these results are doubtful; see the notes after them."], "sort": "the reaction of a pose as DFT relaxed it", "reaction_energy_eV": {"r²SCAN+rVV10": -3.89, "rev-vdW-DF2": -3.38, "optB88-vdW": -3.25, "spread": "0.64 eV (16%)"}, "vibrations": "estimated", "notes_on_the_results": {"doubts": ["No barrier was found on the path to its product, so its rate is an upper limit.", "That nothing hinders its way from the gas is the learned potential's finding alone."]}}, "log10_rate_of_the_fastest_reaction_per_site_per_second": {"r²SCAN+rVV10": [4.3, 4.3, 4.3], "rev-vdW-DF2": [4.3, 4.3, 4.3], "optB88-vdW": [4.3, 4.3, 4.3], "spread": [0.0, 0.0, 0.0]}, "other_reactions": [{"equation": "SiH₃(NiPr₂) → SiH₂(NiPr₂)* + H*", "r²SCAN+rVV10": {"top_eV": -3.69, "reaction_energy_eV": -3.81}}]}, "SiO₂": "It wasn't calculated, since this layer isn't shown to stay at any of these temperatures, by any of the methods."}, "comparison": {"about": "These are calculated steps on ideal slabs, and no forecast of whether or where a film grows, even where the methods agree. A rule that we built on such steps called 22 of 50 published cases of selective deposition rightly (44%), where always saying “no selectivity” gets 25. What follows comes from the same states as the rates above. The precursor's uptake is how often an empty site gains it for at least a second. Where the bound molecule stays that long, every collision is assumed to count, less any that a calculated saddle before that state turns back. Otherwise it's the collisions times the chance of its likeliest reaction that leaves its central atom there. It has a range where a product can fall back or carry that atom off, or where the whole molecule, if it ignored its neighbours, would fill most sites but leaves within a second, as the further step that uses that state up takes a second or no time. Where r²SCAN+rVV10 has a by-product leave within that second, its calculated exit is the further step, and gives no range. By our own criterion the inhibitor stays where a lone molecule takes the layer's form within 100 s at 100 Pa, and then can't return to the gas within a second. A form that loses an H to a metal, or an acidic one to a bare metallic nitride's N or a metal's adsorbed O (whose hop to the metal is assumed), stays instead unless it's over 0.2 eV uphill in free energy, with that H adsorbed or gone as H₂ at 0.1 Pa, and always where we lack the H's energy. The layer is then taken to be complete, unless heat removes one of its molecules, or takes one over the top of a scission on a metal (other than a β hydrogen's), within a second, which may only thin it, and the precursor then has no rate. Nor has it where a form that wouldn't last crosses such a top, or loses one of two fragments other than H, sooner than it returns to the gas. Otherwise, where no form stays the surface is taken to be clean, though a few molecules may still break there, and where only another form does, whose layer wasn't calculated, the precursor has no rate. A layer is full by our own cut-off on what a further molecule gains, and a missing molecule's site is as it was before the inhibitor came. Further bonds, cross-links and reactions of a molecule's leftover ligands are left out, and only a few sorts of loss were searched. A form that has given off a by-product is assumed not to return, though on a hydroxylated oxide it might, by taking a neighbouring OH's proton.", "the_inhibitor's_fate": {"W(110)": {"note": "These leave out its decomposition, which has no calculated rate.", "r²SCAN+rVV10": ["stays unless it decomposes", "stays unless it decomposes", "stays unless it decomposes"], "rev-vdW-DF2": ["stays unless it decomposes", "stays unless it decomposes", "stays unless it decomposes"], "optB88-vdW": ["stays unless it decomposes", "stays unless it decomposes", "stays unless it decomposes"]}, "SiO₂": {"r²SCAN+rVV10": ["reacts too slowly to stay", "reacts too slowly to stay", "reacts too slowly to stay"], "rev-vdW-DF2": ["reacts too slowly to stay", "reacts too slowly to stay", "reacts too slowly to stay"], "optB88-vdW": ["reacts too slowly to stay", "reacts too slowly to stay", "reacts too slowly to stay"], "HSE06-D3(BJ)": ["reacts too slowly to stay", "reacts too slowly to stay", "reacts too slowly to stay"], "ωB97M-V": ["reacts too slowly to stay", "reacts too slowly to stay", "reacts too slowly to stay"]}}, "log10_of_the_precursor's_uptake_on_W(110)_over_that_on_SiO₂": {"without the inhibitor": {"r²SCAN+rVV10": [0.0, 0.4, 1.2], "rev-vdW-DF2": [0.1, 1.0], "optB88-vdW": [0.0, 0.0, 0.1]}}, "at_250_C": {"the inhibitor": "By r²SCAN+rVV10, on W(110) the inhibitor stays unless it decomposes, and on SiO₂ it reacts too slowly to stay. On W(110) no rate is given for the layer's loss by heat. On SiO₂ the inhibitor would react in about 10^4.9 s, so a longer dose or a slightly lower barrier would leave some of it. On SiO₂ the inhibitor's own barrier is rough, as its top is no saddle.", "without the inhibitor": "By r²SCAN+rVV10, on W(110) the precursor binds by 3.7 eV and stays, and is assumed to be taken up at every collision, which is an upper limit, as any barrier on its way in is left out. On SiO₂ the precursor is taken up by reacting (O–H* + SiH₃(NiPr₂) → O–SiH₃* + HNiPr₂), at about 10^4 s⁻¹. Its calculated uptake is within tenfold on the two by r²SCAN+rVV10 and optB88-vdW, but at least tenfold faster on W(110) by rev-vdW-DF2. It's over 1 s⁻¹ on both by all 3 methods."}}, "run_times": {"about": "Measured hours of all the calculations that this pair draws on, most of which other records share. A card is a GPU.", "programs": ["dft", "dft", "PET-MAD-S 1.6.0", "simple-dftd3 1.7"], "r²SCAN+rVV10": {"core_hours": 1006.9}, "rev-vdW-DF2": {"core_hours": 156.3}, "optB88-vdW": {"core_hours": 142.43}, "HSE06-D3(BJ)": {"core_hours": 20.43, "card_hours": 0.09}, "ωB97M-V": {"core_hours": 66.97, "card_hours": 0.17}, "searches, and other runs": {"core_hours": 468.83, "card_hours": 0.29}}}